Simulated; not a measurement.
{"material": "amorphous Ni₈₄P₁₆", "nominal_atomic_percent": {"Ni": 84, "P": 16}, "how_its_cells_were_made": "The learned potential PET-MAD-S 1.6 cooled 6 melts of about 100 atoms (starting temperature 1500 to 1700 K) at 17 to 18 K/ps, with its pressure corrected to DFT's, to 45% of their starting temperature, and then to 300 K in a few ps. VASP, in r²SCAN at one k-point, with collinear spin from a ferromagnetic start, then relaxed each glass's atoms and volume at 0 K. So fast a quench leaves more disorder than a real glass has, and the composition may really crystallise or unmix.", "cell": "Number 5 of 6. One cell's values scatter about the glass's.", "atoms_in_the_cell": {"Ni": 84, "P": 16}, "structure": {"method": "A learned potential's quench, relaxed in r²SCAN by VASP.", "cubic_cell_side_angstrom": 10.248, "positions_angstrom": {"Ni": [[7.24, 3.32, 5.02], [2.42, 4.95, 8.33], [4.04, 3.27, 7.88], [10.15, 1.85, 10.13], [9.87, 1.24, 2.3], [4.05, 8.1, 3.58], [5.87, 5.44, 4.96], [8.14, 5.69, 4.02], [0.32, 10.21, 8.42], [1.84, 2.45, 8.7], [1.92, 3.09, 6.34], [8.12, 8.69, 0.22], [10.25, 7.45, 1.26], [2.47, 4.15, 0.31], [9.69, 4.02, 5.77], [0.86, 3.35, 2.08], [2.48, 0.37, 9.82], [9.15, 5.25, 1.82], [5.3, 1.6, 6.27], [9.34, 6.62, 6.03], [8.21, 8.78, 5.34], [3.48, 5.93, 4.54], [7.8, 7.1, 2.02], [6.81, 7.24, 6.49], [6.65, 5.85, 8.48], [8.05, 3.03, 9.23], [9.04, 0.22, 6.6], [4.44, 0.4, 0.97], [7.77, 1.62, 3.32], [6.2, 3.91, 7.14], [4.26, 3.66, 5.51], [5.59, 6.15, 2.58], [9.87, 2.26, 7.67], [2.74, 7.63, 6.17], [2.38, 3.82, 4.05], [1.78, 7.26, 2.97], [8.62, 8.36, 7.8], [5.84, 8.72, 1.86], [7.19, 4.81, 0.46], [9.55, 7.71, 3.68], [6.15, 7.01, 0.26], [9.16, 3.52, 3.48], [9.84, 10.22, 4.33], [6.86, 4.05, 2.73], [4.93, 4.25, 1.12], [7.59, 1.97, 6.94], [1.13, 0.8, 6.18], [1.6, 5.39, 6.03], [6.62, 9.88, 7.2], [8.82, 4.94, 7.96], [3.55, 2.59, 2.27], [4.35, 5.74, 6.95], [10.24, 4.34, 9.93], [2.39, 6.63, 0.32], [8.04, 0.72, 0.92], [4.04, 2.35, 10.04], [4.17, 0.14, 3.28], [4.16, 8.46, 9.88], [0.48, 5.33, 3.76], [2.0, 9.4, 4.43], [4.26, 9.67, 5.65], [4.74, 8.19, 7.56], [5.41, 2.18, 3.82], [3.15, 5.38, 2.25], [0.6, 6.68, 8.06], [6.09, 1.81, 8.73], [8.58, 3.01, 1.26], [6.38, 10.21, 4.64], [0.74, 2.19, 4.31], [6.6, 7.77, 4.05], [8.3, 0.6, 8.86], [6.21, 9.9, 9.81], [4.39, 5.65, 9.49], [3.1, 1.55, 4.79], [8.71, 6.42, 9.84], [1.76, 8.49, 9.37], [8.01, 9.44, 2.8], [2.67, 9.02, 1.54], [0.42, 8.71, 6.33], [6.23, 2.24, 1.03], [4.41, 0.29, 8.37], [2.47, 9.6, 7.43], [0.16, 9.85, 0.6], [1.94, 0.85, 2.57]], "P": [[4.65, 4.23, 3.42], [1.96, 2.07, 0.7], [1.03, 5.46, 1.54], [7.69, 5.2, 6.17], [9.0, 1.94, 5.21], [0.63, 9.23, 2.62], [3.17, 1.41, 6.98], [6.63, 8.08, 8.68], [1.0, 7.13, 4.97], [6.16, 0.52, 2.4], [5.75, 3.87, 9.34], [4.11, 7.3, 1.49], [4.88, 7.43, 5.46], [9.96, 8.17, 9.44], [2.98, 7.04, 8.33], [0.56, 4.23, 7.73]]}}, "density": {"method": "The volume that VASP's r²SCAN gave after the learned potential's quench.", "known_error": "Against 31 measured amorphous metals it was 3% high on average, and its root-mean-square error in a change was 9%.", "g_per_cm3": 8.37}}